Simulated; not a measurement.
{"fragment": "OH", "formula": "HO", "covered_by": "N(CH3)2*, 3 in the cell, or 2.7 a nm²", "face": "Mo(110)", "about": "Part of a network of reactions for the thermal atomic layer deposition of Mo on itself. The slab was cut from the crystal at rev-vdW-DF2's lattice (a = 3.149 Å), and is 6.7 Å thick, with its lowest 50% of atoms held. In rev-vdW-DF2's tests of this slab with Cl, CO and an adatom, a finer k-mesh than the energies' moved an energy of adsorption by up to 0.03 eV (1.5%), a wider cell (where the site was the same) by 0.02 eV (0.8%), and more held layers by 0.02 eV (0.9%), where the percentages are of those energies' mean size. ", "method": "Plane-wave PAW DFT in our DFT code. rev-vdW-DF2 made the structures and vibrations, from starts that learned potentials proposed, and r²SCAN+rVV10, optB88-vdW and RPBE are single points on those structures. optB88-vdW is close kin to rev-vdW-DF2, so their agreement shows little. RPBE has no dispersion, so it binds large fragments too weakly, to the slab and to each other. A star marks what is adsorbed. Energies are electronic, with no zero-point energy unless they say so. PET-MAD ran with D3 dispersion. The slab is Mo64, with its lowest 32 atoms held, in a cell of 1.12 nm² by 22.5 Å, with a dipole correction. Its k-mesh is 2×2 shifted for structures and 3×3 for energies, which are extrapolated from a Gaussian smearing of 0.2 eV. Each energy had a search for lower electronic states. rev-vdW-DF2's also tested for a magnet, and the other methods have spin only where it found one. In a bond or a structure the slab's atoms are marked (s) and the layer's (l), and z is from the slab's highest atom under the layer alone. Atoms count as bonded within 1.22 times the sum of their covalent radii plus 0.1 Å, and hollows of different stacking aren't told apart. Wavenumbers are with the slab held still, so by the reduced mass the stretch of a bond to one of its atoms is too low, by up to about half where that atom is much the lighter. The layer is held still too, so the stretch of a heavy atom's bond to one of its light atoms can be several times too low. The layer's copies are spectators, and whatever the equation names is added to them. Every structure has that same count, which stay whole on the slab but are arranged anew, and its energy is taken against the layer alone, as its own search arranged it, which needn't be the lowest way. What is added can squeeze the spectators into the rest of a small cell, which can cost more than on a wide face at this coverage. Only a metal atom that is added, bare or in a complex, may bond to spectators, and not if one of its ligands is their like. Any other bond to one counts as another species, and so as another step. Whether such a layer would form, or last at a process's temperature, isn't tested here.", "the_layer_alone_in_rev-vdW-DF2": {"copies_by_their_bonds": {"N to 2 Mo": 3}}, "known_errors": ["Against 9 binding energies of H, O and small molecules on Ru, Rh and Ir, derived from measurements, the mean absolute error was 0.33 eV (29% of the mean size) in rev-vdW-DF2, 0.49 (43%) in r²SCAN+rVV10, 0.33 (29%) in optB88-vdW and 0.29 (25%) in RPBE. In rev-vdW-DF2, all of them were too strong. RPBE's error is mostly that of NH₃ and two alkanes, which it binds too weakly or not at all. In rev-vdW-DF2, 7 differences between them of over 0.2 eV (0.61 on average) were 25% off, and 100% had the right sign. So rev-vdW-DF2 missed our pass mark (0.2 eV and 25%, with differences under 50% off and 85% right in sign). Trends between faces are barely tested. No measured case had a halogen, a precursor or a large ligand, or was on Mo or a compound.", "That check is of clean faces. Among spectators only two values were checked, water's binding among O on Ru and CO's barrier to burning among O on Rh (with 0.44 of a layer, against the measured 0.5), and the mean absolute error was 0.18 eV (20% of the mean size) in rev-vdW-DF2, 0.33 (37%) in r²SCAN+rVV10, 0.18 (21%) in optB88-vdW and 0.27 (30%) in RPBE. These are too few for a pass.", "A lower arrangement may exist. A fragment that is no step's reactant has seldom had such a start.", "Of 161 random states and tops on covered faces, a search twice as long from another seed found one lower by over 0.1 eV for 29 (18%), by 1.12 eV at most, and only a higher one for 25. It found one for 1 of the 2 that had none.", "In 14 random cases with no spin in the narrower cells, VASP's r²SCAN+rVV10 gave the saddles' heights over their two ends within 0.008 eV of this program's on average (1.0% of their mean size), and 0.04 eV at worst."], "search": "The learned potential PET-MAD relaxed 72 starts, and then 32 changes to the lowest. Some were set aside, as a spectator broke up (4 starts). Another learned potential relaxed the lowest again. DFT relaxed 5 of the proposed structures.", "reaction": "H2O(g) → OH* + 0.5 H2(g)", "its_energy_eV": {"covered": {"rev-vdW-DF2": -1.34, "r²SCAN+rVV10": -1.47, "optB88-vdW": -1.41, "RPBE": -0.81, "range": "0.66 eV, 52% of their mean size (0.13 eV without RPBE)", "signs": "agree"}, "clean": {"rev-vdW-DF2": -1.41, "r²SCAN+rVV10": -1.56, "optB88-vdW": -1.47, "RPBE": -0.88}}, "rise_from_the_clean_face_eV": {"rev-vdW-DF2": 0.07, "r²SCAN+rVV10": 0.09, "optB88-vdW": 0.06, "RPBE": 0.07, "range": "0.03 eV, of values near zero (0.03 eV without RPBE)", "signs": "agree"}, "in_rev-vdW-DF2": {"bonded": "O to 3 Mo", "bonded_on_the_clean_face": "O to 3 Mo", "bonds_to_the_slab_Å": {"O1–Mo(s)": [2.15, 2.24, 2.26]}, "own_bonds_Å": {"O1–H2": 0.97}, "bader_charge_e": -0.66, "bader_charges_e": {"O1": -1.22, "H2": 0.56}, "work_function_eV": {"the_layer_alone": 3.48, "with_it": 3.24}, "wavenumbers_cm-1": "220 261 400 514 559 3617", "to_the_nearest_spectators_Å": ["O1–H(l) 3.14", "O1–H(l) 4.09", "H2–H(l) 4.48"], "structure_Å": "O1 0.00 0.00 1.36; H2 0.15 -0.06 2.32; Mo(s) 1.32 -0.90 -0.07; Mo(s) 0.27 1.71 -0.07; Mo(s) -1.56 -0.81 -0.05; H(l) -2.17 2.16 2.07; H(l) -0.93 -3.91 2.10; H(l) 4.51 0.46 3.22"}, "run_times": ["a search for a fragment's layers with the learned potential PET-MAD (136 atoms): 2,316 s on 16 vCPUs (AMD EPYC).", "anneals by molecular dynamics, and relaxations with a learned potential, and not DFT (91 atoms): 99 s on one shared H100.", "relaxations with a learned potential, and not DFT, 2 runs (91 to 93 atoms): 1 to 2 s each on one shared H100.", "rev-vdW-DF2 relaxation of a slab in our DFT code, 10 runs (91 to 93 atoms): 76 to 250 s each on 16 vCPUs (AMD EPYC, Intel Xeon).", "rev-vdW-DF2 single point on a slab in our DFT code, with a search for lower electronic states, 4 runs (91 to 93 atoms): 29 to 574 s each on 16 vCPUs (AMD EPYC, Intel Xeon).", "a search for a fragment's poses with the learned potential PET-MAD (66 atoms): 62 s on 16 vCPUs (AMD EPYC).", "a search for a fragment's poses among spectators with the learned potential PET-MAD (93 atoms): 444 s on 16 vCPUs (AMD EPYC).", "r²SCAN+rVV10 single point on a slab in our DFT code, with a search for lower electronic states, 2 runs (91 to 93 atoms): 242 to 415 s each on 16 vCPUs (Intel Xeon).", "optB88-vdW single point on a slab in our DFT code, with a search for lower electronic states, 2 runs (91 to 93 atoms): 59 to 137 s each on 16 vCPUs (AMD EPYC, Intel Xeon).", "RPBE single point on a slab in our DFT code, with a search for lower electronic states, 2 runs (91 to 93 atoms): 36 to 38 s each on 16 vCPUs (AMD EPYC).", "rev-vdW-DF2 force constants of an adsorbate by finite differences in our DFT code (93 atoms): 240 s on 16 vCPUs (AMD EPYC)."]}